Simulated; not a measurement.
{"formula": "VMoPt4", "space_group": "P4/mmm", "property": "Bader charges", "method": {"name": "r²SCAN, with Bader's analysis of the density", "program": "our DFT code", "known_error": "In our tests on over 100 crystals, our DFT code's and VASP's mean charges of an element differed by 0.01 e in the median, and by about 0.3 e at most, in perchlorates, where our DFT code's match a calculation with all the electrons."}, "notes": ["Sites are numbered by element in the order of the structure's list, and are given only where an element's atoms differ by 0.05 e or more.", "A Bader charge is not an oxidation state: in a salt it's usually smaller, and in an alloy it also counts how the atoms share the space.", "Our own script averages the atoms' charges, and gives any maximum of the density on a bond between two like atoms of a non-metal or metalloid to those atoms.", "Electrons between the atoms, as in an electride, count as an atom's unless the density has a maximum there.", "The values leave out spin–orbit coupling."], "caution": "The crystal's structure or ground state is in some doubt; see the notes after the results.", "values": {"mean_charges_e": {"V": 1.21, "Mo": 0.97, "Pt": -0.55}, "charges_of_unlike_sites_e": {"Pt1": -0.48, "Pt2": -0.61}, "mean_basin_volumes_Å3": {"V": 9.4, "Mo": 12.4, "Pt": 16.9}}, "structure": {"cell": {"a": 2.744, "c": 11.889}, "sites": [["V", "1a", 0, 0, 0], ["Mo", "1d", 0.5, 0.5, 0.5], ["Pt", "2g", 0, 0, 0.3374], ["Pt", "2h", 0.5, 0.5, 0.1556]], "relaxed_in": "r²SCAN", "starting_structure": "a calculated one from the Alexandria database"}, "ground_state": {"method": "r²SCAN", "program": "our DFT code", "energy_above_hull_meV_per_atom": 26, "magnetic_order": "antiferromagnetic"}, "notes_on_the_results": {"notes": ["The remaining notes are on the crystal's structure and ground state.", "Only some starts reach its moments, and DFT often gives such a metal moments that the real one lacks, so this one's may not be real."]}, "run_times": {"this_property": ["Our DFT code, r²SCAN single point with Bader charges (24 atoms, 392 k-points, spin-polarised): 96 s on 16 vCPUs (AMD EPYC)."]}}